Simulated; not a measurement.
{"material": "CuAu(101) on BP(110) (zinc blende structure)", "family": "metal films on covalent crystals", "design": {"metal": "CuAu(101)", "substrate": "BP(110)"}, "interface": "CuAu(101) on BP(110) (zinc blende structure)", "metal_structure": "L1₀", "model": "A clean film on a clean face, at 0 K. It is strained to a common cell with at least six of its atoms to a layer, and never to a smaller one or a multiple of that, even where the two lattices match, so it usually meets the face at many different sites. The work of adhesion is the work to part them, or twice the metal's surface energy if that is less. The contact angle follows from it by the Young–Dupré equation.", "method": "r²SCAN+rVV10 with PAW at 450 eV, in the DFT code. The learned potential PET-MAD searched for the face's reconstruction and the film's placing, and DFT relaxed the lowest that it found, with the ceramic's lower half held and the film's outer layers rigid. There is no dipole correction. Each material's crystal and surface energy, and an insulator's band edges, were calculated once beforehand, and aren't among this design's timed runs.", "check_against_measurements": {"summary": "This method failed its check. The work of adhesion was compared with published wetting, mostly read at second hand. Nearly all is of liquid drops, whose works were divided by 0.78, the median ratio of the liquids' measured tensions to the calculated surface energies. On 27 pairs, changes were 0.65 J/m² off, where 0.45 was allowed and predicting none gives 0.61, and the values were 0.7 J/m² too high on average, perhaps because the measured faces were oxidised. Changes of metal on one crystal were 0.44 off, against 0.70, and changes of crystal 0.92, against 0.36. The angle was not scored, and the height and the barrier are unchecked. Only six of the listed crystals were compared, and no film of Sb, Bi or a compound.", "properties": {}}, "warnings": ["The film is perfectly ordered, and none of its elements is let gather at a face. Its contact angle is only formal."], "work_of_adhesion_J_per_m2": 2.1, "work_to_part_J_per_m2": 2.1, "work_to_part_before_sides_relax_J_per_m2": 3.04, "work_to_part_by_PET_MAD_J_per_m2": 1.54, "given_back_as_sides_relax_J_per_m2": {"film": 0.13, "ceramic": 0.81}, "contact_angle_degrees": 61, "metal_surface_energy_J_per_m2": 1.41, "ceramic_surface_energy_mean_of_both_faces_J_per_m2": 2.31, "first_layer_above_highest_ceramic_atom_angstrom": 1.94, "first_layer_to_nearest_ceramic_atom": {"Au–B": {"least_angstrom": 2.23, "mean_angstrom": 2.44, "film_atoms": 7, "film_atoms_near_the_least": 5, "near_means_within_angstrom": 0.35}, "Au–P": {"least_angstrom": 2.52, "mean_angstrom": 2.86, "film_atoms": 7, "film_atoms_near_the_least": 4, "near_means_within_angstrom": 0.35}, "Cu–B": {"least_angstrom": 2.23, "mean_angstrom": 2.52, "film_atoms": 7, "film_atoms_near_the_least": 4, "near_means_within_angstrom": 0.35}, "Cu–P": {"least_angstrom": 2.23, "mean_angstrom": 2.37, "film_atoms": 7, "film_atoms_near_the_least": 6, "near_means_within_angstrom": 0.35}}, "in_the_top_angstrom_of_a_cell_of_the_bare_face": "1 P and 1 B", "area_angstrom2": 87.1, "film_principal_strains": [-0.0014, -0.035], "angle_as_laid_between_film_shortest_in_plane_bond_and_face_shortest_repeat_degrees": 58.8, "k_mesh": [6, 2, 1], "electron_barrier_with_HSE06_edges_eV": 1.33, "ceramic_HSE06_gap_on_its_mesh_eV": 1.99, "barrier_range_over_the_middle_atoms_eV": 0.19, "barrier_definition": "The bulk's HSE06 conduction edge, lined up on the electrostatic potential at the slab's middle atoms, less the slab's r²SCAN+rVV10 Fermi level. The range is the span of those atoms' line-ups. That span is between single sites of a thin, relaxed slab, and isn't the mean's error. In 173 test designs the innermost atoms alone moved the mean by at most about 0.25 eV.", "bulk_HSE06_and_r2SCAN_edges_seconds_on_16_CPUs": 7, "crystals": ["CuAu is indexed in P4/mmm, with a = 2.845 Å, c = 3.533 Å, as DFT relaxed it. It started from the Crystallography Open Database's entry 9004223, which PET-MAD relaxed first."], "structure_relaxed_by_PET_MAD": {"cell_angstrom": [[0.0, 4.53, 0.0], [-19.219, 0.0, 0.0], [0.0, 0.0, 27.95]], "elements": ["B", "B", "B", "B", "B", "B", "P", "P", "P", "P", "P", "P", "B", "B", "B", "B", "B", "B", "P", "P", "P", "P", "P", "P", "B", "B", "B", "B", "B", "B", "P", "P", "P", "P", "P", "P", "B", "B", "B", "B", "B", "B", "P", "P", "P", "P", "P", "P", "B", "B", "B", "B", "B", "B", "P", "P", "P", "P", "P", "P", "B", "B", "B", "B", "B", "B", "P", "P", "P", "P", "P", "P", "Cu", "Cu", "Cu", "Cu", "Cu", "Cu", "Cu", "Au", "Au", "Au", "Au", "Au", "Au", "Au", "Cu", "Cu", "Cu", "Cu", "Cu", "Cu", "Cu", "Au", "Au", "Au", "Au", "Au", "Au", "Au", "Cu", "Cu", "Cu", "Cu", "Cu", "Cu", "Cu", "Au", "Au", "Au", "Au", "Au", "Au", "Au", "Cu", "Cu", "Cu", "Cu", "Cu", "Cu", "Cu", "Au", "Au", "Au", "Au", "Au", "Au", "Au"], "positions_angstrom": [[-14.414, 2.015, 5.973], [-11.211, 2.015, 5.973], [-8.008, 2.015, 5.973], [-4.804, 2.015, 5.973], [-1.601, 2.015, 5.973], [-17.617, 2.015, 5.973], [-16.016, 1.071, 5.5], [-12.812, 1.071, 5.5], [-9.609, 1.071, 5.5], [-6.406, 1.071, 5.5], [-3.203, 1.071, 5.5], [-19.219, 1.071, 5.5], [-16.016, 4.529, 7.23], [-12.813, 4.529, 7.23], [-9.61, 4.529, 7.23], [-6.406, 4.529, 7.23], [-3.203, 4.529, 7.23], [0.0, 4.529, 7.23], [-14.414, 3.426, 7.231], [-11.211, 3.426, 7.231], [-8.008, 3.426, 7.231], [-4.805, 3.426, 7.231], [-1.601, 3.426, 7.231], [-17.617, 3.426, 7.231], [-14.414, 2.265, 8.842], [-11.211, 2.265, 8.842], [-8.008, 2.265, 8.842], [-4.805, 2.265, 8.842], [-1.602, 2.265, 8.842], [-17.618, 2.265, 8.842], [-16.016, 1.132, 8.842], [-12.813, 1.132, 8.842], [-9.61, 1.132, 8.842], [-6.406, 1.132, 8.842], [-3.203, 1.132, 8.842], [0.0, 1.132, 8.842], [-16.018, -0.006, 10.446], [-12.811, -0.006, 10.446], [-9.606, -0.001, 10.448], [-6.404, 0.009, 10.455], [-3.204, 0.01, 10.456], [-0.003, 0.001, 10.45], [-14.414, 3.392, 10.447], [-11.209, 3.394, 10.446], [-8.007, 3.402, 10.447], [-4.805, 3.407, 10.451], [-1.603, 3.403, 10.448], [-17.621, 3.396, 10.446], [-14.414, 2.229, 12.032], [-11.211, 2.235, 12.03], [-8.015, 2.255, 12.037], [-4.806, 2.27, 12.048], [-1.594, 2.258, 12.04], [-17.616, 2.238, 12.03], [-16.021, 1.13, 12.059], [-12.809, 1.129, 12.059], [-9.604, 1.134, 12.066], [-6.405, 1.156, 12.074], [-3.204, 1.159, 12.075], [-0.004, 1.138, 12.069], [-16.01, 4.483, 13.593], [-12.817, 4.48, 13.591], [-9.628, 4.498, 13.616], [-6.424, 4.515, 13.606], [-3.19, 4.514, 13.602], [-19.2, 4.502, 13.619], [-14.416, 3.399, 13.601], [-11.203, 3.393, 13.612], [-7.997, 3.411, 13.64], [-4.804, 3.441, 13.666], [-1.612, 3.417, 13.646], [-17.627, 3.395, 13.616], [-3.386, 4.016, 15.734], [-6.141, 3.998, 15.737], [-8.899, 3.82, 15.783], [-11.624, 3.582, 15.845], [-14.372, 3.473, 15.85], [-17.118, 3.617, 15.839], [-19.848, 3.861, 15.77], [-4.762, 6.26, 15.512], [-7.493, 6.146, 15.428], [-10.242, 5.938, 15.4], [-12.993, 5.743, 15.503], [-15.758, 5.767, 15.49], [-18.507, 5.976, 15.4], [-21.252, 6.179, 15.448], [-3.391, 5.488, 17.855], [-6.13, 5.481, 17.853], [-8.864, 5.414, 17.849], [-11.608, 5.342, 17.868], [-14.372, 5.319, 17.875], [-17.133, 5.356, 17.868], [-19.876, 5.431, 17.849], [-4.758, 3.224, 17.982], [-7.493, 3.175, 17.971], [-10.232, 3.087, 17.996], [-12.989, 3.034, 18.013], [-15.751, 3.041, 18.012], [-18.506, 3.105, 17.992], [-21.243, 3.19, 17.971], [-3.387, 2.78, 20.234], [-6.132, 2.78, 20.234], [-8.878, 2.78, 20.234], [-11.623, 2.78, 20.234], [-14.369, 2.78, 20.234], [-17.115, 2.78, 20.234], [-19.86, 2.78, 20.234], [-4.76, 5.045, 20.234], [-7.505, 5.045, 20.234], [-10.251, 5.045, 20.234], [-12.996, 5.045, 20.234], [-15.742, 5.045, 20.234], [-18.487, 5.045, 20.234], [-21.233, 5.045, 20.234], [-3.387, 4.562, 22.45], [-6.132, 4.562, 22.45], [-8.878, 4.562, 22.45], [-11.623, 4.562, 22.45], [-14.369, 4.562, 22.45], [-17.115, 4.562, 22.45], [-19.86, 4.562, 22.45], [-4.76, 2.297, 22.45], [-7.505, 2.297, 22.45], [-10.251, 2.297, 22.45], [-12.996, 2.297, 22.45], [-15.742, 2.297, 22.45], [-18.487, 2.297, 22.45], [-21.233, 2.297, 22.45]]}, "structure_relaxed_by_DFT": {"cell_angstrom": [[0.0, 4.53, 0.0], [-19.219, 0.0, 0.0], [0.0, 0.0, 27.95]], "elements": ["B", "B", "B", "B", "B", "B", "P", "P", "P", "P", "P", "P", "B", "B", "B", "B", "B", "B", "P", "P", "P", "P", "P", "P", "B", "B", "B", "B", "B", "B", "P", "P", "P", "P", "P", "P", "B", "B", "B", "B", "B", "B", "P", "P", "P", "P", "P", "P", "B", "B", "B", "B", "B", "B", "P", "P", "P", "P", "P", "P", "B", "B", "B", "B", "B", "B", "P", "P", "P", "P", "P", "P", "Cu", "Cu", "Cu", "Cu", "Cu", "Cu", "Cu", "Au", "Au", "Au", "Au", "Au", "Au", "Au", "Cu", "Cu", "Cu", "Cu", "Cu", "Cu", "Cu", "Au", "Au", "Au", "Au", "Au", "Au", "Au", "Cu", "Cu", "Cu", "Cu", "Cu", "Cu", "Cu", "Au", "Au", "Au", "Au", "Au", "Au", "Au", "Cu", "Cu", "Cu", "Cu", "Cu", "Cu", "Cu", "Au", "Au", "Au", "Au", "Au", "Au", "Au"], "positions_angstrom": [[-14.414, 2.015, 5.973], [-11.211, 2.015, 5.973], [-8.008, 2.015, 5.973], [-4.804, 2.015, 5.973], [-1.601, 2.015, 5.973], [-17.617, 2.015, 5.973], [-16.016, 1.071, 5.5], [-12.812, 1.071, 5.5], [-9.609, 1.071, 5.5], [-6.406, 1.071, 5.5], [-3.203, 1.071, 5.5], [-19.219, 1.071, 5.5], [-16.016, 4.529, 7.23], [-12.813, 4.529, 7.23], [-9.61, 4.529, 7.23], [-6.406, 4.529, 7.23], [-3.203, 4.529, 7.23], [0.0, 4.529, 7.23], [-14.414, 3.426, 7.231], [-11.211, 3.426, 7.231], [-8.008, 3.426, 7.231], [-4.805, 3.426, 7.231], [-1.601, 3.426, 7.231], [-17.617, 3.426, 7.231], [-14.414, 2.265, 8.842], [-11.211, 2.265, 8.842], [-8.008, 2.265, 8.842], [-4.805, 2.265, 8.842], [-1.602, 2.265, 8.842], [-17.618, 2.265, 8.842], [-16.016, 1.132, 8.842], [-12.813, 1.132, 8.842], [-9.61, 1.132, 8.842], [-6.406, 1.132, 8.842], [-3.203, 1.132, 8.842], [0.0, 1.132, 8.842], [-16.019, -0.003, 10.445], [-12.812, -0.004, 10.445], [-9.606, 0.002, 10.446], [-6.403, 0.014, 10.455], [-3.206, 0.016, 10.457], [-0.005, 0.004, 10.447], [-14.415, 3.4, 10.442], [-11.209, 3.402, 10.44], [-8.006, 3.411, 10.441], [-4.805, 3.415, 10.449], [-1.604, 3.412, 10.443], [-17.621, 3.404, 10.44], [-14.415, 2.236, 12.016], [-11.209, 2.243, 12.016], [-8.012, 2.266, 12.023], [-4.807, 2.287, 12.051], [-1.597, 2.272, 12.029], [-17.62, 2.246, 12.015], [-16.023, 1.141, 12.047], [-12.809, 1.143, 12.045], [-9.602, 1.143, 12.049], [-6.405, 1.164, 12.061], [-3.205, 1.169, 12.064], [-0.007, 1.146, 12.05], [-16.013, 4.488, 13.584], [-12.815, 4.487, 13.576], [-9.628, 4.514, 13.609], [-6.434, 4.555, 13.625], [-3.184, 4.55, 13.617], [-19.197, 4.526, 13.616], [-14.415, 3.408, 13.557], [-11.202, 3.404, 13.574], [-7.999, 3.422, 13.608], [-4.807, 3.467, 13.651], [-1.609, 3.432, 13.619], [-17.631, 3.402, 13.581], [-3.396, 3.962, 15.76], [-6.109, 3.934, 15.768], [-8.847, 3.701, 15.777], [-11.614, 3.454, 15.786], [-14.37, 3.378, 15.787], [-17.126, 3.501, 15.785], [-19.885, 3.769, 15.776], [-4.751, 6.224, 15.445], [-7.456, 6.069, 15.327], [-10.198, 5.836, 15.388], [-12.975, 5.656, 15.47], [-15.766, 5.68, 15.463], [-18.533, 5.894, 15.35], [-21.266, 6.122, 15.361], [-3.39, 5.431, 17.79], [-6.13, 5.421, 17.789], [-8.86, 5.353, 17.768], [-11.604, 5.287, 17.792], [-14.374, 5.266, 17.808], [-17.141, 5.3, 17.785], [-19.879, 5.373, 17.771], [-4.76, 3.156, 17.94], [-7.493, 3.101, 17.923], [-10.234, 3.029, 17.933], [-12.991, 2.985, 17.938], [-15.754, 2.992, 17.938], [-18.509, 3.046, 17.929], [-21.246, 3.121, 17.925], [-3.389, 2.792, 20.141], [-6.135, 2.792, 20.141], [-8.88, 2.792, 20.141], [-11.626, 2.792, 20.141], [-14.372, 2.792, 20.141], [-17.117, 2.792, 20.141], [-19.863, 2.792, 20.141], [-4.762, 5.057, 20.141], [-7.508, 5.057, 20.141], [-10.253, 5.057, 20.141], [-12.999, 5.057, 20.141], [-15.744, 5.057, 20.141], [-18.49, 5.057, 20.141], [-21.236, 5.057, 20.141], [-3.389, 4.574, 22.357], [-6.135, 4.574, 22.357], [-8.88, 4.574, 22.357], [-11.626, 4.574, 22.357], [-14.372, 4.574, 22.357], [-17.117, 4.574, 22.357], [-19.863, 4.574, 22.357], [-4.762, 2.309, 22.357], [-7.508, 2.309, 22.357], [-10.253, 2.309, 22.357], [-12.999, 2.309, 22.357], [-15.744, 2.309, 22.357], [-18.49, 2.309, 22.357], [-21.236, 2.309, 22.357]]}, "run_times": ["search of a film's placings with PET-MAD (128 atoms): 127 s on 16 vCPUs (AMD EPYC).", "r²SCAN+rVV10 relaxation of a slab, 5 runs (56 to 128 atoms): 90 to 698 s each on 16 vCPUs (Intel Xeon).", "r²SCAN+rVV10 levels of a slab (128 atoms): 115 s on 16 vCPUs (AMD EPYC)."]}